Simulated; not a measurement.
{"formula": "Ag2TeS3", "space_group": "Cc", "property": "quasiparticle band gap", "method": {"name": "G₀W₀ from r²SCAN with the DFT code's correction for the incomplete basis, without phonons or spin–orbit coupling, but for the values that name the coupling", "program": "The DFT code, with the basis correction from", "known_error": "In our tests on 29 compounds of Ag, G₀W₀ from r²SCAN with the basis correction and the self-energy's diagonal alone missed 16 measured band gaps by 0.2 eV on average (by 7% in the median) and by 0.4 at worst, and was too wide in 4 and too narrow in 12. It lay from 0.27 eV below to 0.70 eV above the 13 measured optical gaps, which excitons can lower, and differed from them by 9% in the median. Spin–orbit coupling was included in those tests."}, "notes": ["For the gap with spin–orbit coupling, each band edge is moved as the coupling moves it in r²SCAN.", "Coordinates of k are in the reciprocal axes of the conventional cell."], "caution": "Some of these results are doubtful; see the notes after them.", "values": {"band_gap_eV": 2.42, "gap_type": "direct, or nearly so", "valence_top_at": "Γ", "conduction_bottom_at": "Γ", "least_direct_gap_eV": 2.42, "numerical_error_eV": 0.25, "quasiparticle_weight_at_valence_top": 0.75, "quasiparticle_weight_at_conduction_bottom": 0.78, "gap_between_the_same_states_in_r²SCAN_eV": 1.58, "gap_between_the_same_states_with_bare_exchange_eV": 8.4, "band_gap_with_spin_orbit_eV": 2.37, "gap_type_with_spin_orbit": "indirect, but nearly direct", "valence_top_with_spin_orbit_at": "near k = (0.06, 0, −0.24)", "least_direct_gap_with_spin_orbit_eV": 2.38}, "structure": {"cell": {"a": 6.832, "b": 11.562, "c": 7.987, "beta": 115.79}, "sites": [["Ag", "4a", 0, 0.0499, 0], ["Ag", "4a", 0.004, 0.2808, 0.455], ["Te", "4a", 0.0149, 0.3954, 0.9857], ["S", "4a", 0.2308, 0.2287, 0.1007], ["S", "4a", 0.2598, 0.4601, 0.6801], ["S", "4a", 0.281, 0.128, 0.6375]], "relaxed_in": "r²SCAN", "starting_structure": "a measured one from the Crystallography Open Database"}, "ground_state": {"method": "r²SCAN", "program": "dft", "energy_above_hull_meV_per_atom": 0, "band_gap_eV": 1.58, "band_gap_with_spin_orbit_eV": 1.54, "magnetic_order": "none"}, "notes_on_the_results": {"notes": ["Other k-points, in another valley or along a flat band, lie so near an edge in energy that whether the gap is direct is too close to tell. Taken at face value, the valence band is 0.04 eV lower at the zone-boundary point k = (0, 0, 0.5) than at Γ.", "On 24 k-points, with the screening and the empty bands cut off at 100 eV, G₀W₀'s gap is an unconverged 2.10 eV between the final edge states. Extrapolating the mesh, from 8 and 24 points, changes that by 0.00 eV. The DFT code's own correction for the incomplete basis, taken from two further runs on that finer mesh, one without it and one with it and with the program's own choice of bands and screening cutoff, changes it by +0.32 eV. The numerical error is about ±0.25 eV, mostly from the basis. The basis's share of that error isn't measured for this crystal, but is taken as 40% of the correction, and at least 0.25 eV.", "The compact d levels of Ag converge very slowly with the basis in GW, so where they form a band edge, the gap rests on the DFT code's correction for that basis, and may be off by a few tenths of an eV.", "As is usual, this G₀W₀ takes only the self-energy's diagonal, and linearises the quasiparticle equation. The weights Z are from the runs without the basis correction.", "The DFT code gives the quasiparticle levels and their correction for the basis, and our own scripts extrapolate them in k-points and interpolate them onto a denser mesh of k-points."]}, "run_times": {"this_property": ["G₀W₀@r²SCAN quasiparticle energies with their ground state (12 atoms, 8 k-points, 717 bands, 100 eV screening cutoff): 42 s on 4 vCPUs (AMD EPYC).", "G₀W₀@r²SCAN quasiparticle energies with their ground state (12 atoms, 24 k-points, 717 bands, 100 eV screening cutoff): 40 s on 16 vCPUs (AMD EPYC).", "r²SCAN single point with band energies, 2 runs (12 atoms, 36 k-points): 12 s (bands at 8 k-points) and 19 s (bands at 2 k-points) on 4 vCPUs (AMD EPYC).", "G₀W₀@r²SCAN quasiparticle energies without the basis correction, with their ground state (12 atoms, 24 k-points, 717 bands, 100 eV screening cutoff): 3.2 min on 4 vCPUs (Intel Xeon).", "G₀W₀@r²SCAN quasiparticle energies with the basis correction, with their ground state (12 atoms, 24 k-points, 439 bands, 101 eV screening cutoff): 2.5 min on 4 vCPUs (Intel Xeon).", "r²SCAN+SOC single point with band energies (12 atoms, 36 k-points, with a search for the band edges over many further k-points): 35 s on 16 vCPUs (AMD EPYC).", "Together these used 48 vCPU-minutes."]}}